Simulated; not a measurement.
{"formula": "HfTiNi4Al2", "space_group": "P-6m2", "property": "optical response and colour of a metal", "method": {"name": "r²SCAN", "program": "dft", "known_error": "In our tests on 21 metals, its reflectance near 633 nm missed the measured one by 4 percentage points in the median, but by 19 to 28 in copper, TiN and AuAl₂, and in an earlier test by 38 in VN."}, "notes": ["The spectrum is that of independent particles, without local fields or spin–orbit coupling. The free electrons' damping isn't calculated, but taken as 0.1 eV. The transitions between bands are smeared by 0.1 eV, and their lifetimes, which would smooth peaks and dips, are left out.", "A reflectance is a flat surface's at normal incidence, and the colour is that of its mirror reflection in daylight. They and ε are means over polarisations. The film is free-standing and has that mean ε, and the sunlight is AM1.5G. The sphere is far smaller than the wavelength, and a value for a range is a mean over photon energy.", "The lowest plasmon is taken as the first energy at which ε₁ rises through zero with an ε₂ under 2, or under 5 if that zero is sharp. The strongest peak of energy loss can lie far higher. Over 8 eV ε₁ often grazes zero, so the plasmon can be many eV wide, and another zero could have counted. Its energy hasn't been tested against measurement."], "values": {"unscreened_plasma_energy_of_free_electrons_eV": 4.15, "least_unscreened_plasma_energy_over_polarisations_eV": 3.46, "polarisation_of_plasmon_and_onset": "across c", "lowest_plasmon_eV": 15.39, "interband_onset_eV": null, "reflectance_percent": {"450 nm": 51, "550 nm": 53, "633 nm": 49, "650 nm": 48}, "permittivity_at_633_nm": {"ε1": 9.5, "ε2": 21}, "interband_ε2": {"0.5 eV": 19, "0.75 eV": 23, "1 eV": 30, "1.25 eV": 20, "1.5 eV": 13, "2 eV": 20, "3 eV": 15, "5 eV": 7.5}, "colour_CIELAB": {"L*": 77, "a*": -4, "b*": 0, "C*": 4}, "sunlight_absorbed_by_an_opaque_piece_percent": 47, "daylight_through_a_10_nm_film_percent": 20, "width_of_hyperbolic_range_eV": 0.0, "absorption_of_a_small_sphere_in_water_um2_per_um3": {"400 to 700 nm": 12, "700 to 1350 nm": 6.4}, "mean_interband_ε2_from_800_to_2500_nm": 22}, "structure": {"cell": {"a": 4.022, "c": 7.78}, "sites": [["Hf", "1a", 0, 0, 0], ["Ti", "1d", "1/3", "2/3", 0.5], ["Ni", "2g", 0, 0, 0.3415], ["Ni", "2h", "1/3", "2/3", 0.1711], ["Al", "2i", "2/3", "1/3", 0.2646]], "relaxed_in": "r²SCAN", "starting_structure": "a calculated one from the Open Quantum Materials Database"}, "ground_state": {"method": "r²SCAN", "program": "dft", "energy_above_hull_meV_per_atom": 35, "magnetic_order": "none"}, "notes_on_the_results": {"notes": ["The free electrons' plasma energy is 4.15 eV (4.5 across c and 3.5 along c). The plasmon is given for light polarised across c, where the crystal conducts best. That polarisation's ε₁ first rises through zero at 1.42 eV, but with an ε₂ of 13 that is too damped to count as a plasmon. The lowest zero that is sharp, or has little loss, is the plasmon at 15.39 eV.", "Up to 8 eV, the mean ε₂ of the transitions between bands has local peaks of 33 at 0.9 eV and 22 at 2.3 eV. For light polarised across c, the ε₂ of the transitions between bands is already over 1 at 0.3 eV, the lowest energy that is looked at, so no onset is given. A clear window, in which it stays under 1 just above the plasmon, is looked for only where the plasmon lies under 5 eV.", "At 633 nm, by axis, ε is 9.1 + 24i across c and 10 + 13i along c. Depending on the polarisation, it reflects 53% across c and 41% along c, a contrast of 12 points.", "Between 0.5 and 5 eV, a small sphere of it in water absorbs with its most prominent peak at 1.45 eV, where its cross-section for each volume is 9.6 μm² per μm³ and ε is 1.2 + 13i for the polarisation that absorbs most. By 5 eV that cross-section has risen further, to 63. The sphere's plasmon needs ε₁ near −3.5 and a small ε₂.", "From 2.35 eV to 3.15 eV, ε₁ is negative for one polarisation and positive for another, and that is the widest of several such stretches. But to count as hyperbolic it has to be larger in size than ε₂ in both, and no such range is 0.05 eV wide. Within that stretch it comes nearest at 2.96 eV, where ε is −1.8 + 14i across c and 4.2 + 19i along c."]}, "run_times": {"this_property": ["r²SCAN single point with independent-particle optics (8 atoms, 726 k-points, 124 bands, k·p interpolation between the k-points): 2.1 min on 4 vCPUs (Intel Xeon)."]}}